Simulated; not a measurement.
{"formula": "ThSi2", "space_group": "P6/mmm", "property": "relaxed structure and ground state", "method": {"name": "AM05", "program": "VASP 6.6.1", "in_general": "The crystal is relaxed with density functional theory in VASP, a plane-wave PAW code, using AM05, a GGA functional, with spin. DFT starts from a learned potential's guess (PET-MAD or PET-OMat) where that lies near the starting structure, and from the starting structure too where the guess goes far. A few collinear magnetic orders are tried wherever a moment survives, and the relaxation keeps the starting symmetry unless such an order lowers it. All this is at 0 K, for perfectly ordered crystals, without zero-point energy, spin–orbit coupling, a Hubbard U or long-range dispersion forces. VASP gives the energies, forces and stresses, and our own optimiser moves the atoms and the cell, with the stress corrected for the finite cutoff.", "caveats": ["Real samples usually lack some of their Si. This is the ideal structure, with none missing."]}, "notes": ["Thorium has no stable isotope, so this crystal is radioactive."], "structure": {"cell": {"a": 4.086, "c": 4.11}, "sites": [["Th", "1a", 0, 0, 0], ["Si", "2d", "1/3", "2/3", 0.5]], "relaxed_in": "AM05", "starting_structure": "a measured one from the Crystallography Open Database", "before_relaxation": {"space_group": "P6/mmm", "cell": {"a": 4.136, "c": 4.126}, "sites": [["Th", "1a", 0, 0, 0], ["Si", "2d", "1/3", "2/3", 0.5]]}}, "values": {"volume_Å3_per_atom": 19.81, "density_g_per_cm3": 8.05, "formation_energy_eV_per_atom": -0.716, "band_gap_eV": 0.0, "magnetic_order": "none"}, "measured": ["Measured at an unlisted temperature: a = 4.136 Å and c = 4.126 Å (Brown, Acta Crystallographica 14, 860, 1961; COD 2310354). The relaxed volume is 2.8% smaller."], "notes_on_the_results": {"notes": ["Relaxed ThSi₂: space group P6/mmm, 3 atoms in the primitive cell, 19.81 Å³ per atom, 8.05 g/cm³", "Neighbours: Th has 12 Si at 3.13 Å. Si has 3 Si at 2.36 Å and 6 Th at 3.13 Å.", "Formation energy: −0.716 eV per atom, from fcc Th (space group Fm-3m) and Si (space group Fd-3m).", "Magnetism: no moments. No lower state came from starting with parallel spins.", "Band gap (AM05): none, so it is a metal. The density of states at the Fermi level, averaged over about 0.1 eV, is 0.45 per eV per atom."]}, "run_times": {"this_calculation": ["VASP, AM05 single point, 3 runs (3 atoms, light settings): from 12 s (5×5×5 k-mesh, spin-polarised) to 25 s (8×8×8 k-mesh) on 16 vCPUs, summing to 52 s.", "The learned potential PET-OMat, finite-difference Hessian to precondition DFT's relaxation, 2 runs (3 atoms): 7 to 9 s each on 4 vCPUs (Intel Xeon).", "VASP, AM05 relaxation, 2 runs (3 atoms): 64 s (13×13×13 k-mesh, 4 steps) and 68 s (392 k-points, 5 steps) on 16 vCPUs.", "VASP, AM05 single point with band energies (3 atoms, 10×10×10 k-mesh, bands at 171 k-points): 23 s on 16 vCPUs (AMD EPYC).", "Together these used 56 vCPU-minutes."]}}